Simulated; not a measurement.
{"material": "amorphous C₉₂H₈ at 3.156 g/cm³", "family": "covalent amorphous films", "design": {"base": "C", "second": "H", "second_percent": 8, "third": null, "third_percent": 0, "fourth": null, "fourth_percent": 0, "packing": 95}, "nominal_atomic_percent": {"C": 92.0, "H": 8.0}, "method": "Learned potentials (NEPs) cooled 6 melts of about 105 atoms (starting temperature 4000 K) at 8.8 to 560 K/ps, at the design's density. Of several coolings of each, the amorphous one of lowest energy was annealed by the learned potential PET-MAD. The amorphous ones were 5 from NEP89. r²SCAN+rVV10 then relaxed each glass's atoms at 0 K. Springs hindered gas molecules from forming while it was hot, and where there is Si they also hinder any O from bonding to C or H. The density is an input. So fast a quench leaves far more dangling bonds than a real film has, and the composition may really crystallise or unmix. VASP then calculated the cells in r²SCAN+rVV10 at one k-point, without spin. A cell counts as relaxed if no force is over 0.15 eV/Å. A learned potential proposes how the ions follow a strain or a field, and directions in which it slides are pinned. That can leave one cell's modulus a fifth too high. The moduli are Voigt's averages, an upper bound. Neighbours are counted within 0.4 Å of the sum of their covalent radii but not across four-membered rings, and their means are over the atoms other than hydrogen. The mean bond length averages each kind of bond's median, and leaves out bonds to hydrogen. The formation energy is from the elements' crystals and molecules, whose runs had their own cutoff and k-meshes, with no correction. The electrons' responses are plain r²SCAN's. The spectrum is of independent electrons on a finer mesh, with the empty bands raised by HSE06's shift. The index is at 633 nm, from ε∞ in a finite field, with that spectrum's dispersion. A defect's absorption can pull a cell's index below √ε∞.", "check_against_measurements": {"summary": "Against measurements on deposited films, at their measured densities, this method's mean error, and its root-mean-square error in a change, were: Young's modulus 15% high and 31% (9 cases, and 4 with no value); index 31% high and 76% (10 cases, and 7 with no value); dielectric constant κ 4% low and 23% (13 cases, and 1 with no value). Over amorphous materials of all sorts, they were 1% high and 2% for 50 bond lengths, and 1% high and 13% for 53 coordination numbers. The index did no better than predicting no change. No formation energy or thermal conductivity was compared.", "properties": {"Young's modulus": {"bar": "missed, with an error in a change of 31%, against a bar of 22% and 143% for predicting no change", "least_change_taken_as_resolved": "37%"}, "dielectric constant κ": {"bar": "missed, with an error in a change of 23%, against a bar of 15% and 40% for predicting no change", "least_change_taken_as_resolved": "27%"}, "mean bond length": {"bar": "missed, with an error in a change of 2.7% among films, against a bar of 2% and 22% for predicting no change", "least_change_taken_as_resolved": "4%"}, "mean coordination number": {"bar": "missed, with an error in a change of 13% (15% among films), against a bar of 10% and 69% for predicting no change", "least_change_taken_as_resolved": "17%"}}, "failed": {"refractive index": "an error in a change of 76%, against a bar of 3.5% and 18% for predicting no change"}}, "caution": "Some of these results are doubtful; see the notes after them.", "density_g_per_cm3": {"mean": 3.156, "standard_error": 0.0, "cells": 5}, "youngs_modulus_gpa": {"mean": 762.504, "standard_error": 6.532, "cells": 5}, "mean_coordination": {"mean": 3.781, "standard_error": 0.015, "cells": 5}, "mean_bond_length_angstrom": {"mean": 1.52, "standard_error": 0.007, "cells": 5}, "formation_energy_ev_per_atom": {"mean": 0.52, "standard_error": 0.012, "cells": 5}, "pressure_gpa": {"mean": 15.569, "standard_error": 2.962, "cells": 5}, "reuss_lower_bound_on_youngs_modulus_gpa": 743.814, "neighbours": {"C": {"C": {"number": 3.694, "median_distance_angstrom": 1.52}, "H": {"number": 0.087, "median_distance_angstrom": 1.083}}, "H": {"C": {"number": 1.0, "median_distance_angstrom": 1.083}}}, "notes_on_the_results": {"remarks": ["1 of the 6 melts ended with crystallites or stacked layers, and is left out.", "Cell 1 gave no response to a field. Its gap in r²SCAN is under 0.25 eV, which is too narrow for a finite field.", "Cell 2 gave no response to a field. Its gap in r²SCAN is under 0.25 eV, which is too narrow for a finite field.", "Cell 3 gave no response to a field. Its gap in r²SCAN is under 0.25 eV, which is too narrow for a finite field.", "Cell 4 gave no response to a field. Its ε∞ was very uneven or far too large, as a level in the gap can make it, and is left out.", "HSE06's highest filled and lowest empty levels at Γ, which may be a defect's, lie 0.50, 0.70, 0.43, 0.51 eV apart in the cells. It puts the six levels on each side of the gap 0.76 eV further apart, on average, than r²SCAN does."]}, "run_times": ["melt and quenches on learned NEPs in LAMMPS, and an anneal on PET-MAD-S 1.6, 6 runs (103 to 110 atoms): 7,453 to 9,628 s each on 4 vCPUs (AMD EPYC).", "r²SCAN+rVV10 relaxation in VASP, 5 runs (103 to 110 atoms): 181 to 549 s each on 16 vCPUs (AMD EPYC, Intel Xeon).", "r²SCAN response to a field in VASP, with no result, 3 runs: 28 to 81 s each on 16 vCPUs (AMD EPYC, Intel Xeon).", "r²SCAN+rVV10 elastic constants in VASP, 5 runs (103 to 110 atoms): 610 to 928 s each on 16 vCPUs (AMD EPYC).", "HSE06 levels in VASP, 4 runs (103 to 110 atoms): 70 to 401 s each on 16 vCPUs (AMD EPYC, Intel Xeon).", "r²SCAN optical spectrum in VASP, 4 runs (103 to 110 atoms): 264 to 358 s each on 16 vCPUs (AMD EPYC, Intel Xeon).", "r²SCAN response to a field in VASP (110 atoms): 3,285 s on 16 vCPUs (AMD EPYC).", "r²SCAN+rVV10 force constants in VASP (110 atoms): 1,316 s on 16 vCPUs (AMD EPYC)."]}